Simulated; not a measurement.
{"formula": "SrMg4In4", "space_group": "P4_2/nmc", "property": "relaxed structure and formation energy", "method": {"name": "r²SCAN", "program": "dft", "known_error": "On alloys and other crystals with few anions or none in our tests, it missed measured formation enthalpies by 0.05 eV per atom and volumes by 1.5% on average. Its competing phases and elements may have used any of our builds. Put on one zero, their energies agreed within 0.13 meV per atom in nine of ten, but about one magnetic run in fifty ended in another state."}, "notes": ["A learned potential took the relaxation's first steps, and DFT finished it. No distortion of lower symmetry was looked for, except any that an order of spins or orbitals brings, so the crystal may be unstable against one.", "The hull is built from a list of measured and predicted phases of these elements, in the same method. Most of those were relaxed by a learned potential and then loosely by DFT, which in a few left the potential's cell as it was.", "The states at the Fermi level are averaged over about 0.1 eV.", "The formation energy is relative to fcc Sr (ferromagnetic in r²SCAN, unlike the real metal; the moments lower that metal by about 8 meV per Sr atom), hcp Mg and tetragonal In.", "Our list of phases has no other structure of this formula, so none was compared."], "structure": {"origin_choice": 2, "cell": {"a": 6.976, "c": 9.858}, "sites": [["Sr", "2a", 0.75, 0.25, 0.75], ["Mg", "8g", 0.25, 0.0173, 0.6581], ["In", "8g", 0.25, 0.0369, 0.9531]], "relaxed_in": "r²SCAN", "before_relaxation": {"source": "a calculated one from the Alexandria database", "space_group": "P4_2/nmc", "origin_choice": 2, "cell": {"a": 6.975, "c": 10.037}, "sites": [["Sr", "2a", 0.75, 0.25, 0.75], ["Mg", "8g", 0.25, 0.0223, 0.6634], ["In", "8g", 0.25, 0.0327, 0.9554]]}}, "values": {"formation_energy_eV_per_atom": -0.207, "energy_above_hull_meV_per_atom": 90, "cohesive_energy_eV_per_atom": 2.23, "band_gap_eV": 0.0, "states_at_fermi_level_per_eV_per_atom": 0.34, "unenhanced_sommerfeld_coefficient_mJ_per_K2_per_mol_of_atoms": 0.81, "density_g_per_cm3": 4.46, "volume_Å3_per_atom": 26.65, "magnetic_order": "none", "dimensions_of_bonding": 3, "is_polar": false, "nearest_neighbours_Å": {"Mg–In": 2.91, "Sr–In": 3.55}, "neighbours": {"Sr": "4 In at 3.55 Å and 8 Mg at 3.95 Å", "Mg": "5 In (1 at 2.91, 2 at 2.95 and 2 at 2.99 Å), 3 Mg (2 at 3.20 and 1 at 3.25 Å) and 2 Sr at 3.95 Å [1 more Mg at 3.73 Å]", "In": "5 Mg (1 at 2.91, 2 at 2.95 and 2 at 2.99 Å), 3 In (1 at 2.97 and 2 at 3.64 Å) and 1 Sr at 3.55 Å"}, "lowest_mixture_of_other_formulas": [{"formula": "SrMgIn3", "space_group": "I-4m2", "share_of_atoms": 0.556, "formation_energy_eV_per_atom": -0.444, "structure_is_from": "the Materials Project"}, {"formula": "Mg3In", "space_group": "Pm-3m", "share_of_atoms": 0.444, "formation_energy_eV_per_atom": -0.111, "structure_is_from": "the Materials Project"}], "energy_above_that_mixture_meV_per_atom": 90}, "notes_on_the_results": {"notes": ["No moments survive from a start with parallel spins."]}, "run_times": {"relaxation_and_ground_state": ["The learned potential PET-MAD, first guess at the structure, which DFT may not use (18 atoms): 10 s on 4 vCPUs (AMD EPYC).", "r²SCAN single point, 3 runs (18 atoms): from 13 s (64 k-points, light settings) to 27 s (36 k-points, spin-polarised) on 4 vCPUs (AMD EPYC), summing to 65 s.", "r²SCAN single point (18 atoms, 245 k-points): 12 s on 16 vCPUs (Intel Xeon).", "r²SCAN relaxation (18 atoms, 96 k-points, 5 steps): 11 s on 16 vCPUs (Intel Xeon).", "r²SCAN single point with band energies (18 atoms, 96 k-points, bands at 78 k-points): 13 s on 16 vCPUs (Intel Xeon).", "Together these used 15 vCPU-minutes."]}}